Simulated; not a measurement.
{"formula": "Rb2Cu2TiS4", "space_group": "P4_2/mcm", "property": "relaxed structure and ground state", "method": {"name": "LAK", "program": "VASP 6.6.1", "in_general": "The crystal is relaxed with density functional theory in VASP, a plane-wave PAW code, using LAK, a meta-GGA functional, with spin. DFT starts from a learned potential's guess (PET-MAD or PET-OMat) where that lies near the starting structure, and from the starting structure too where the guess goes far. A few collinear magnetic orders are tried wherever a moment survives, and the relaxation keeps the starting symmetry unless such an order lowers it. All this is at 0 K, for perfectly ordered crystals, without zero-point energy, spin–orbit coupling, a Hubbard U or long-range dispersion forces. VASP gives the energies, forces and stresses, and our own optimiser moves the atoms and the cell, with the stress corrected for the finite cutoff."}, "values": {"volume_Å3_per_atom": 23.78, "density_g_per_cm3": 3.68, "formation_energy_eV_per_atom": -1.274, "band_gap_eV": 1.87, "least_direct_gap_eV": 2.14, "magnetic_order": "none"}, "structure": {"cell": {"a": 5.657, "c": 13.377}, "sites": [["Rb", "4i", 0.2636, 0.2636, 0], ["Cu", "4e", 0, 0.5, 0.25], ["Ti", "2b", 0, 0, 0.25], ["S", "8o", 0.2361, 0.2361, 0.3467]], "relaxed_in": "LAK", "starting_structure": "a measured one from the Crystallography Open Database", "before_relaxation": {"space_group": "P4_2/mcm", "cell": {"a": 5.605, "c": 13.154}, "sites": [["Rb", "4i", 0.2631, 0.2631, 0], ["Cu", "4e", 0, 0.5, 0.25], ["Ti", "2b", 0, 0, 0.25], ["S", "8o", 0.2368, 0.2368, 0.348]]}}, "measured": ["Measured at 153 K: a = 5.605 Å and c = 13.154 Å (Huang and Ibers, Inorganic Chemistry, 2001; COD 4319681). The relaxed volume is 3.6% larger. In the measured cell, the relaxed fractional coordinates put every atom within 0.02 Å of its measured place."], "notes_on_the_results": {"notes": ["Relaxed Rb₂Cu₂TiS₄: space group P4_2/mcm, 18 atoms in the primitive cell, 23.78 Å³ per atom, 3.68 g/cm³", "Neighbours: Rb has 8 S at 3.50 Å [RbS₈ cube]. Cu has 4 S at 2.38 Å and 2 Ti at 2.83 Å [CuS₄ tetrahedron, angles 102 to 114°]. Ti has 4 S at 2.29 Å and 4 Cu at 2.83 Å [TiS₄ tetrahedron]. S has 1 Ti at 2.29 Å, 2 Cu at 2.38 Å and 4 Rb at 3.50 Å. The shortest Rb–Rb distance is 3.78 Å, Rb–Cu 3.90 Å, Rb–Ti 3.95 Å and Cu–Cu 4.00 Å.", "Formation energy: −1.274 eV per atom, from bcc Rb (space group Im-3m), fcc Cu (space group Fm-3m), ω-Ti (space group P6/mmm, ferrimagnetic in LAK, unlike the real metal; LAK puts this form 16 meV per atom lower than hcp Ti) and orthorhombic S₈ (space group Fddd).", "Magnetism: no moments survive from a start with parallel spins.", "Band gap (LAK): 1.87 eV, indirect, from M to Γ. The least direct gap is 2.14 eV, at Γ."]}, "run_times": {"this_calculation": ["VASP, LAK single point, 2 runs (18 atoms): 5.4 min (16 k-points, spin-polarised, light settings) and 18 min (64 k-points) on 4 vCPUs.", "The learned potential PET-OMat, finite-difference Hessian to precondition DFT's relaxation (18 atoms): 8 s on 4 vCPUs (Intel Xeon).", "VASP, LAK relaxation (18 atoms, 16 k-points, 4 steps): 11 min on 16 vCPUs (AMD EPYC).", "VASP, LAK single point with band energies (18 atoms, 32 k-points, bands at 30 k-points): 5.1 min on 16 vCPUs (AMD EPYC).", "Together these used 5.8 vCPU-hours."]}}